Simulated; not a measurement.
{"formula": "FrTl5I6", "space_group": "C2/m", "property": "electric field gradients and quadrupole couplings", "method": {"name": "r²SCAN+rVV10", "program": "dft", "known_error": "In our tests on 74 crystals, 83 quadrupole couplings of various elements lay typically 10% from the measured ones, and within 25% four times in five, though small ones can be far off."}, "notes": ["The gradients are for atoms at rest. Vzz is the tensor's principal value of largest size. A coupling is the size of eQVzz/h, for the isotope's tabulated quadrupole moment Q (Stone, IAEA, INDC(NDS)-0833, 2021). A site's number counts its element's sites in the structure's order.", "Spin–orbit coupling is left out, which can move the gradients at and beside Tl and I. In our tests it moved some heavy elements' by next to nothing, and Bi's in Bi₂Se₃ by over half.", "The remaining notes are on the crystal's structure and ground state.", "Nearly all the compounds of Fr from which the hull is built are copies of like elements' compounds, so a missing competing phase is likelier than usual.", "Without spin–orbit coupling, the gap in r²SCAN+rVV10 of a halide of Tl or Pb is typically about 10% too narrow.", "With spin–orbit coupling a gap in r²SCAN+rVV10 is usually too narrow, so it needn't be nearer the real one than the gap without."], "caution": "Some of these results are doubtful; see the notes after them.", "structure": {"cell": {"a": 8.769, "b": 14.867, "c": 8.68, "beta": 109.01}, "sites": [["Fr", "2a", 0, 0, 0], ["Tl", "2d", 0, 0.5, 0.5], ["Tl", "4g", 0, 0.3293, 0], ["Tl", "4h", 0, 0.157, 0.5], ["I", "4i", 0.2777, 0, 0.7538], ["I", "8j", 0.2318, 0.3223, 0.7326]], "relaxed_in": "r²SCAN+rVV10", "starting_structure": "a guess, made by putting other elements into another crystal's structure, with its cell estimated from like compounds, by learned potentials and a fit to DFT's volumes"}, "values": {"sites": {"Fr": {"Vzz_1e21_V_per_m2": -4.57, "asymmetry": 0.13}, "Tl1": {"Vzz_1e21_V_per_m2": -6.25, "asymmetry": 0.62}, "Tl2": {"Vzz_1e21_V_per_m2": 2.3, "asymmetry": 0.93}, "Tl3": {"Vzz_1e21_V_per_m2": 4.36, "asymmetry": 0.21}, "I1": {"Vzz_1e21_V_per_m2": -5.03, "asymmetry": 0.36, "Vzz_axis": "along its bonds to Fr and Tl", "isotope": "127I", "quadrupole_coupling_size_MHz": 83.7, "highest_NQR_line_MHz": 24.5}, "I2": {"Vzz_1e21_V_per_m2": -3.87, "asymmetry": 0.49, "Vzz_axis": "along its bonds to Fr and Tl", "isotope": "127I", "quadrupole_coupling_size_MHz": 64.3, "highest_NQR_line_MHz": 18.5}}}, "ground_state": {"method": "r²SCAN+rVV10", "program": "dft", "energy_above_hull_meV_per_atom": 39, "magnetic_order": "none"}, "notes_on_the_results": {"notes": ["By Löwdin's projections, I1's p orbital along the axis of Vzz holds 1.81 electrons, and the two across it 1.76 each on average; I2's p orbital along the axis of Vzz holds 1.81 electrons, and the two across it 1.76 each on average. These counts move charge from anions to cations, so they compare only between sites with like neighbours, and to about 0.03 electron. In our tests an imbalance of under 0.2 electron followed the gradient poorly.", "We haven't compared a gradient at Fr, Tl1, Tl2 and Tl3 with measurement, so the known error doesn't cover it.", "Where the asymmetry is near 1, Vzz's sign and axis say little."]}, "run_times": {"this_property": ["r²SCAN+rVV10 single point with electric field gradients (12 atoms, 84 k-points): 22 s on 16 vCPUs (Intel Xeon).", "r²SCAN+rVV10 single point (12 atoms, 84 k-points): 24 s on 16 vCPUs (Intel Xeon).", "Together these used 12 vCPU-minutes."]}}